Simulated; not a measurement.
{"formula": "Ba6Y2Al4O15", "space_group": "P2/c", "property": "relaxed structure and formation energy", "method": {"name": "r²SCAN", "program": "dft", "known_error": "On oxides and halides in our tests, it missed measured formation enthalpies by 0.07 eV per atom and volumes by 1% on average. Its competing phases and elements may have used any of our builds. Put on one zero, their energies agreed within 0.13 meV per atom in nine of ten, but about one magnetic run in fifty ended in another state."}, "notes": ["A learned potential took the relaxation's first steps, and DFT finished it. No distortion of lower symmetry was looked for, except any that an order of spins or orbitals brings, so the crystal may be unstable against one.", "The hull is built from a list of measured and predicted phases of these elements, in the same method. Most of those were relaxed by a learned potential and then loosely by DFT, which in a few left the potential's cell as it was.", "In our tests the cohesive energies of 22 transition metals missed by 0.4 eV per atom on average, and a compound carries its elements' errors in proportion.", "A label such as Ba1 counts that element's sites, in the structure's order.", "The formation energy is relative to bcc Ba, hcp Y (ferromagnetic in r²SCAN, unlike the real metal; the moments lower that metal by about 40 meV per Y atom), fcc Al and O₂ molecules.", "Our list of phases has no other structure of this formula, so none was compared.", "The relaxed crystal is itself among the listed phases, one from the Materials Project.", "The gap in r²SCAN is typically 20 to 30% too narrow, by our tests."], "values": {"formation_energy_eV_per_atom": -3.326, "energy_above_hull_meV_per_atom": 0, "cohesive_energy_eV_per_atom": 6.19, "band_gap_eV": 4.58, "gap_is_direct": true, "least_direct_gap_eV": 4.58, "density_g_per_cm3": 5.27, "volume_Å3_per_atom": 15.74, "magnetic_order": "none", "dimensions_of_bonding": 3, "is_polar": false, "nearest_neighbours_Å": {"Al–O": 1.73, "Y–O": 2.22, "Ba–O": 2.5}, "neighbours": {"Ba1 and Ba2": "8 O at 2.69 to 3.06 Å [more O from 3.64 Å]", "Ba3": "9 O at 2.73 to 3.04 Å [1 more O at 3.41 Å]", "Ba4": "10 O at 2.50 to 3.23 Å", "Y": "6 O at 2.22 to 2.39 Å [YO₆ octahedron, angles 83 to 98°]", "Al1 and Al2": "4 O at 1.73 to 1.79 Å [AlO₄ tetrahedron, angles 103 to 127°]", "O1": "2 Al at 1.76 Å (171° apart) and 4 Ba (1 at 2.85, 2 at 2.96 and 1 at 3.06 Å)", "O2 and O6": "1 Al at 1.76 to 1.78 Å, 1 Y at 2.27 to 2.39 Å and 3 Ba at 2.69 to 3.06 Å", "O3, O4, O5 and O8": "1 Al at 1.78 to 1.79 Å, 1 Y at 2.22 to 2.30 Å and 4 Ba at 2.73 to 3.23 Å", "O7": "1 Al at 1.73 Å and 3 Ba (1 at 2.50, 1 at 2.82 and 1 at 2.83 Å)"}, "shortest_distances_of_other_pairs_Å": {"Ba–Al": 3.28, "Ba–Y": 3.49, "Al–Al": 3.52, "Ba–Ba": 3.68, "Y–Al": 3.88}, "lowest_mixture_of_other_formulas": [{"formula": "Ba2YAlO5", "space_group": "P2_1/c", "share_of_atoms": 0.667, "formation_energy_eV_per_atom": -3.353, "structure_is_by_analogy": true}, {"formula": "Ba3Al4O9", "space_group": "P-1", "share_of_atoms": 0.237, "formation_energy_eV_per_atom": -3.273, "structure_is_by_analogy": true}, {"formula": "Ba4Al2O7", "space_group": "Cmce", "share_of_atoms": 0.096, "formation_energy_eV_per_atom": -3.105, "structure_is_from": "the Materials Project"}], "energy_above_that_mixture_meV_per_atom": -16}, "measured": ["Measured on Ba6Y2Al4O15 (monoclinic): density 5.281 g/cm³ (X-ray density)."], "structure": {"cell": {"a": 7.841, "b": 5.906, "c": 18.361, "beta": 91.6}, "sites": [["Ba", "2e", 0, 0.2281, 0.25], ["Ba", "2f", 0.5, 0.1796, 0.25], ["Ba", "4g", 0.0295, 0.2482, 0.5902], ["Ba", "4g", 0.4983, 0.2551, 0.5822], ["Y", "4g", 0.2469, 0.2491, 0.4107], ["Al", "4g", 0.2215, 0.2668, 0.7679], ["Al", "4g", 0.2471, 0.2475, 0.0562], ["O", "2e", 0, 0.7107, 0.25], ["O", "4g", 0.0567, 0.262, 0.1068], ["O", "4g", 0.2344, -0.0014, 0.0019], ["O", "4g", 0.2356, 0.4832, 0.9953], ["O", "4g", 0.2452, 0.0454, 0.833], ["O", "4g", 0.2711, 0.4764, 0.312], ["O", "4g", 0.3098, 0.1811, 0.6872], ["O", "4g", 0.4602, 0.2531, 0.092]], "relaxed_in": "r²SCAN", "before_relaxation": {"source": "a calculated one from the Materials Project", "space_group": "P2/c", "cell": {"a": 7.954, "b": 5.97, "c": 18.559, "beta": 91.7}, "sites": [["Ba", "2e", 0, 0.226, 0.25], ["Ba", "2f", 0.5, 0.1706, 0.25], ["Ba", "4g", 0.0306, 0.2454, 0.5895], ["Ba", "4g", 0.498, 0.2582, 0.5823], ["Y", "4g", 0.2482, 0.2469, 0.4103], ["Al", "4g", 0.2203, 0.2712, 0.768], ["Al", "4g", 0.2477, 0.2494, 0.0559], ["O", "2e", 0, 0.7089, 0.25], ["O", "4g", 0.0571, 0.2602, 0.106], ["O", "4g", 0.2361, 0.0024, 0.0007], ["O", "4g", 0.2378, 0.4876, 0.9958], ["O", "4g", 0.2466, 0.0495, 0.833], ["O", "4g", 0.2702, 0.4712, 0.3114], ["O", "4g", 0.3075, 0.1861, 0.687], ["O", "4g", 0.4599, 0.2537, 0.0922]]}}, "notes_on_the_results": {"notes": ["Through its 8 to 10 O, each Ba shares faces with 2 to 5 Ba, 1 to 3 Y and 0 to 1 Al, edges with 1 to 4 Ba, 0 to 2 Y and 2 to 5 Al, and corners with 6 to 9 Ba and 0 to 4 Al. Through its 6 O, Y shares faces with 6 Ba, edges with 2 Ba, and corners with 6 Al. Through its 4 O, Al1 shares edges with 6 Ba, and corners with 2 Ba, 2 Y and 1 Al (Al–O–Al 171°). Through its 4 O, Al2 shares a face with 1 Ba, edges with 5 Ba, and corners with 2 Ba and 4 Y.", "No moments survive from a start with parallel spins.", "The band gap is direct, at Γ. The valence bands are as high at a point near k = (0, 0.17, 0), to within 0.01 eV. Here k is in the reciprocal axes of the conventional cell."]}, "run_times": {"relaxation_and_ground_state": ["The learned potential PET-MAD, first guess at the structure, which DFT may not use (54 atoms): 18 s on 4 vCPUs (Intel Xeon).", "r²SCAN single point, 2 runs (54 atoms): 59 s (12 k-points, spin-polarised) and 85 s (48 k-points) on 4 vCPUs (Intel Xeon 6975P-C).", "r²SCAN relaxation (54 atoms, 12 k-points, 6 steps): 4 s on one H100 GPU.", "r²SCAN single point with band energies (54 atoms, 12 k-points, bands at 38 k-points): 28 s on 16 vCPUs (AMD EPYC).", "r²SCAN single point with band energies (54 atoms, 12 k-points, bands at 15 k-points): 42 s on 4 vCPUs (AMD EPYC 9R45).", "Together these used 21 vCPU-minutes and 4 s of an H100."]}}